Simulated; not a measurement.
{"formula": "SrO2", "space_group": "Pnma", "property": "surface energy and band edges", "of": {"face": "(0 1 0)", "termination": "SrO2, with SrO2 at 2.45 Å beneath it as cut"}, "method": {"name": "r²SCAN on a slab, with HSE06 for the band edges that are marked so", "program": "dft", "known_error": "In our tests on ten faces, ionisation energies were on average 0.4 eV off in HSE06 and 0.8 in r²SCAN, and up to 1.1 and 1.7 too low (MgO), and seven faces' affinities 0.3 and 0.4 eV off on average, and up to 0.9 and 1.2; the surface energy is untested."}, "notes": ["The band edges are the crystal's own, and leave out the face's states in the gap.", "The cut breaks 21.5 Sr–O (2.56 Å) bonds per nm², for the two new faces together.", "The slab is bare and stoichiometric. A learned potential (PET-OMat) chose its cut and starting positions, from which r²SCAN relaxed it, with its middle held. A reconstruction may have been missed.", "The remaining notes are on the crystal's structure and ground state.", "The crystal's structure is within 0.1 Å of space group Immm.", "The gap in r²SCAN is typically 20 to 30% too narrow, by our tests."], "caution": "The crystal's structure or ground state is in some doubt; see the notes after the results.", "values": {"surface_energy_J_per_m2": 0.74, "ionisation_energy_eV": 3.96, "electron_affinity_eV": 1.21, "ionisation_energy_hse06_eV": 4.8, "electron_affinity_hse06_eV": 0.55, "gap_at_face_eV": 2.37, "filled_surface_states_above_valence_top_eV": 0.37, "tensile_surface_stress_averaged_over_directions_N_per_m": 1.7, "outer_atoms_move_out_from_slab_middle_A": {"Sr": -0.08, "O": -0.02}}, "structure": {"cell": {"a": 8.462, "b": 4.896, "c": 4.402}, "sites": [["Sr", "4c", 0.125, 0.25, 0.2427], ["O", "4c", 0.3705, 0.25, 0.574], ["O", "4c", 0.3798, 0.25, 0.9135]], "relaxed_in": "r²SCAN", "starting_structure": "a calculated one from the Materials Project", "slab": {"atoms": 60, "thickness_A": 24.5, "surface_cell": {"a": 4.4, "b": 8.46, "gamma": 90.0}}}, "ground_state": {"method": "r²SCAN", "program": "dft", "energy_above_hull_meV_per_atom": 23, "magnetic_order": "none"}, "notes_on_the_results": {"notes": ["The remaining notes are on the crystal's structure and ground state.", "The crystal's relaxation moved far from the starting structure.", "The crystal lies 23 meV per atom above another structure of this formula, one from OQMD in space group C2/c.", "Another structure of this formula, a measured one (COD 1010114) in space group I4/mmm, lies 13 meV per atom below the crystal."]}, "run_times": {"this_property": ["The learned potential PET-OMat, first guess at the structure, which DFT may not use (12 atoms): 11 s on 4 vCPUs (AMD EPYC).", "The learned potential PET-OMat, screening and relaxations of candidate slabs, 3 runs (at most 128 atoms): from 51 s (1 face) to 6.4 min (14 faces) on 16 vCPUs (AMD EPYC), summing to 8.3 min.", "r²SCAN relaxation in a fixed cell, 6 runs (cell with vacuum): from 16 s (36 atoms, 8 k-points, 5 steps) to 53 s (48 atoms, 8 k-points, 9 steps) on 16 vCPUs (AMD EPYC), summing to 2.9 min.", "r²SCAN single point, 4 runs (cell with vacuum): from 14 s (36 atoms, 15 k-points) to 28 s (72 atoms, 10 k-points) on 16 vCPUs, summing to 79 s.", "r²SCAN single point, 8 runs: from 5 s (12 atoms, 75 k-points) to 46 s (36 atoms, 25 k-points, cell with vacuum) on 4 vCPUs (AMD EPYC), summing to 2.2 min.", "r²SCAN single point with band energies, 3 runs (cell with vacuum): from 45 s (60 atoms, 15 k-points, bands at 26 k-points) to 55 s (36 atoms, 25 k-points, bands at 33 k-points) on 16 vCPUs (AMD EPYC), summing to 2.5 min.", "r²SCAN single point with band energies (12 atoms, 75 k-points, bands at 1 k-point): 6 s on 4 vCPUs (AMD EPYC).", "HSE06 single point with band energies (12 atoms, 75 k-points, bands at 3 k-points): 22 s on 16 vCPUs (AMD EPYC).", "HSE06 single point, 3 runs (cell with vacuum): from 76 s (24 atoms, 9 k-points) to 4.6 min (48 atoms, 3 k-points) on 16 vCPUs (AMD EPYC), summing to 9.5 min.", "Together these used 6.8 vCPU-hours.", "These runs were for 3 cuts of its faces together."]}}